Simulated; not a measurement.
{"material": "AlN with Hf on 6.25% of the cation sites and compensating vacancies on 2.08% of the cation sites, as a (0001) film at 0% biaxial strain", "wanted": "its permittivity, stiffness and piezoelectric constants", "series": ["AlN with 3 X on cation sites and 1 cation vacancy, in a cell of 48 formula units, as a film at 0% strain: the element X changes", "AlN with 3 Hf on cation sites and 1 cation vacancy, in a cell of 48 formula units, as a film: the strain changes"], "method": "Plane-wave PAW DFT in our DFT code, at 0 K, in a neutral periodic cell of 48 formula units, Al44Hf3N48, with a smooth cutoff centred at 570 eV (510 in HSE06). Structures were searched with the learned potential PET-MAD, and relaxed on the forces of r²SCAN+rVV10. The cations are in one fixed quasi-random arrangement. Vacancies and guest anions are on the lowest sites that a search of the stress-free phase found. The film is a bulk cell with no surfaces, whose plane is held at this strain from the same composition's stress-free wurtzite phase (positive is tensile). Its height is free. Values in r²SCAN, PBEsol and LDA are each relaxed again in that functional, on its own lattice. Gaps are between the last filled and the first empty level on four k-points that include Γ, after a search for lower electronic states, and HSE06's are on the r²SCAN+rVV10 structures. Optical permittivities and Born charges are by perturbation theory, on k-points that our DFT code refines. The ions' harmonic response, the stiffness and the Berry phases are by finite differences on the k-point (¼, ¼, ¼).", "definitions": "Permittivities are relative and at fixed strain, stiffnesses are at fixed field, and piezoelectric constants are the proper ones. All are those of one domain, with no part from moving walls, hopping defects or a change of phase. Axis 3 is c, from a cation to the anion that it bonds along c, and the tensors are averaged about it. d33f = e33/C33 and e31f = e31 − e33·C13/C33 are a clamped film's, kt² = e33²/(e33² + ε₀·ε33·C33), and the sound speed is the longitudinal one at open circuit. Stiffnesses are the slopes of the stress in the strained state, and C13 is that of σ3. The effective polar frequency is that at which one vibration with all the Born charges' strength would give the ions' part of the permittivity. The shifts are means along axis 3, for a field or a strain along it, and linearity is tested only there. Coordinations are Hoppe's effective ones.", "known_errors": ["Mean errors of r²SCAN+rVV10 against measurements at room temperature, with marks that were set beforehand: undoped wurtzites' stiffness, 5% on 15 values (mark 10%); undoped wurtzites' piezoelectric constants, 17% on 6 values (mark 20%); undoped wurtzites' static permittivity, 8% on 5 values (mark 15%); AlScN's stiffness, 5% on 14 values (mark 10%) and 8% on 6 changes with doping (mark 50%); AlScN's piezoelectric constants e, 10% on 11 values (mark 20%) and 22% on 2 changes with doping (mark 50%); AlScN's piezoelectric constants d, 13% on 7 values (mark 30%); d33 in wurtzite alloys other than AlScN, 57% on 4 values (mark 30%), which misses; their gain in d33, 37% on 6 changes with doping (mark 50%); AlN alloys' coupling, 36% on 7 values (mark 30%) and 65% on 2 changes with doping (mark 50%), which misses; AlN alloys' sound speed, 6% on 5 values (mark 7%) and 20% on 3 changes with doping (mark 50%); AlN alloys' static permittivity, 19% on 8 values (mark 20%); wurtzites' optical permittivity, 12% on 11 values (mark 10%) and 37% on 5 changes with doping (mark 50%), which misses.", "For AlN and its alloys alone, the sizes were off by these amounts: static permittivity −35 to +15% (9 values); constants e −13 to +24% (14 values); constants d −22 to +28% (9 values); coupling −4 to +94% (7 values); stiffness −16 to +14% (19 values); optical permittivity −6 to −3% (3 values).", "Most alloys' measured values are films' or resonators', and laboratories differ by up to about half, so that error may not all be the method's. Strained films, GaN's piezoelectric constants and hosts other than AlN, GaN and ZnO weren't checked against measurements.", "Against denser k-meshes, in three alloys, the semilocal permittivities, stiffnesses and e33 moved by 0.2% at most, and the shears' e by under 2%.", "In 8 polar cells VASP, along our DFT code's patterns of shifts, differed on average by 12.6% in the ions' part of ε33, 1.2% in e33 and 0.3% in C33.", "In 12 nitride alloys, the standard deviation between two or three quasi-random arrangements was 0 to 8% in e33, 1 to 12% in d33f and 0 to 5% in ε33."], "phases": {"wurtzite": {"static_permittivity_33": {"r²SCAN+rVV10": 10.02, "r²SCAN": 10.02, "PBEsol": 10.75, "LDA": 10.49}, "static_permittivity_11": {"r²SCAN+rVV10": 8.25, "r²SCAN": 8.27, "PBEsol": 8.79, "LDA": 8.6}, "optical_permittivity_33": {"r²SCAN+rVV10": 4.6, "r²SCAN": 4.58, "PBEsol": 5.02, "LDA": 4.93}, "optical_permittivity_11": {"r²SCAN+rVV10": 4.4, "r²SCAN": 4.38, "PBEsol": 4.78, "LDA": 4.69}, "e33_C_per_m2": {"r²SCAN+rVV10": 1.71, "r²SCAN": 1.65, "PBEsol": 1.8, "LDA": 1.87}, "e31_C_per_m2": {"r²SCAN+rVV10": -0.57, "r²SCAN": -0.55, "PBEsol": -0.6, "LDA": -0.63}, "e15_C_per_m2": {"r²SCAN+rVV10": -0.32, "r²SCAN": -0.31, "PBEsol": -0.35, "LDA": -0.37}, "d33f_pm_per_V": {"r²SCAN+rVV10": 5.22, "r²SCAN": 5.01, "PBEsol": 6.05, "LDA": 6.03}, "e31f_C_per_m2": {"r²SCAN+rVV10": -1.15, "r²SCAN": -1.09, "PBEsol": -1.26, "LDA": -1.32}, "thickness_coupling_kt2_percent": {"r²SCAN+rVV10": 9.1, "r²SCAN": 8.5, "PBEsol": 10.3, "LDA": 10.8}, "C33_GPa": {"r²SCAN+rVV10": 327, "r²SCAN": 328, "PBEsol": 298, "LDA": 311}, "C11_GPa": {"r²SCAN+rVV10": 370, "r²SCAN": 369, "PBEsol": 343, "LDA": 359}, "C12_GPa": {"r²SCAN+rVV10": 140, "r²SCAN": 137, "PBEsol": 135, "LDA": 143}, "C13_GPa": {"r²SCAN+rVV10": 110, "r²SCAN": 108, "PBEsol": 109, "LDA": 115}, "C44_GPa": {"r²SCAN+rVV10": 111, "r²SCAN": 112, "PBEsol": 101, "LDA": 105}, "sound_speed_along_c_km_per_s": {"r²SCAN+rVV10": 9.62, "r²SCAN": 9.62, "PBEsol": 9.27, "LDA": 9.38}, "gap_eV": {"r²SCAN+rVV10": 3.18, "r²SCAN": 3.18, "PBEsol": 2.54, "LDA": 2.69, "HSE06": 3.91}, "lattice_constants_A": {"r²SCAN+rVV10": [3.138, 4.995], "r²SCAN": [3.142, 5.003], "PBEsol": [3.147, 5.001], "LDA": [3.123, 4.961]}, "what_explains_them_in_r²SCAN+rVV10": {"c_over_a": 1.591, "mean_u": 0.3855, "least_and_most_buckling_of_a_column_A": [0.1, 0.64], "volume_per_cation_site_A3": 21.3, "density_g_per_cm3": 3.889, "by_element": {"Al": {"coordination": 4.0, "bond_A": 1.892, "bader_charge_e": 2.5, "born_charge_11_33_e": [2.56, 2.71], "shift_against_N_pm_per_MV_per_cm": 0.22, "shift_against_N_pm_per_percent_of_strain": 0.95}, "Hf": {"coordination": 4.2, "bond_A": 2.047, "bader_charge_e": 2.34, "born_charge_11_33_e": [3.49, 4.0], "shift_against_N_pm_per_MV_per_cm": 0.35, "shift_against_N_pm_per_percent_of_strain": 2.07}, "N": {"coordination": 3.9, "bond_A": 1.898, "bader_charge_e": -2.44, "born_charge_11_33_e": [-2.56, -2.73]}}, "mean_stress_in_the_plane_GPa": 0.0, "vacancies'_and_guest_anions'_sites": [{"what": "cation vacancy", "bonded_sites": ["N", "N", "N", "N"], "nearest_dopant_A": 3.1}], "effective_polar_frequency_11_33_per_cm": [649, 581], "ions'_part_of_the_permittivity_33": {"linear": 5.42, "between fields of ±1 MV/cm": 5.42}, "with_the_ions_clamped": {"e33_C_per_m2": -0.45, "C33_GPa": 455}, "ions'_part_of_e33_C_per_m2": {"linear": 2.16, "between strains of ±0.5%": 2.16}}}}, "changes": {"from": "AlN with Hf on 6.25% of the cation sites and compensating vacancies on 2.08% of the cation sites, stress-free", "the wurtzite phase's static permittivity along c": {"r²SCAN+rVV10": 0.0, "r²SCAN": 0.0, "PBEsol": 0.0, "LDA": 0.0, "methods_agree_on_the_sign": "too close to tell"}, "the wurtzite phase's e33, in C/m²": {"r²SCAN+rVV10": 0.0, "r²SCAN": 0.01, "PBEsol": 0.0, "LDA": 0.0, "methods_agree_on_the_sign": "too close to tell"}, "the wurtzite phase's d33 with its plane clamped, in pm/V": {"r²SCAN+rVV10": 0.0, "r²SCAN": 0.0, "PBEsol": 0.01, "LDA": 0.0, "methods_agree_on_the_sign": "too close to tell"}, "the wurtzite phase's thickness coupling kt², in %": {"r²SCAN+rVV10": 0.0, "r²SCAN": 0.0, "PBEsol": 0.1, "LDA": 0.0, "methods_agree_on_the_sign": "too close to tell"}, "the wurtzite phase's C33, in GPa": {"r²SCAN+rVV10": 0, "r²SCAN": 0, "PBEsol": 0, "LDA": 0, "methods_agree_on_the_sign": "too close to tell"}}, "r²SCAN+rVV10_structure_of_the_wurtzite_phase": {"cell_A": [[9.415, 0.0, 0.0], [0.0, 10.872, 0.0], [0.0, 0.0, 9.989]], "fractional_positions": {"Al": "0.9995 0.0011 0.9999; 0.1658 0.2518 0.0011; 0.0023 0.1668 0.2513; 0.1650 0.4182 0.2501; 0.9954 0.9995 0.5034; 0.1640 0.2550 0.5019; 0.0020 0.1672 0.7511; 0.1624 0.4201 0.7510; 0.9996 0.5010 0.9993; 0.1651 0.7481 0.9989; 0.0038 0.6667 0.2515; 0.1624 0.9142 0.2451; 0.9981 0.5000 0.5011; 0.1613 0.7449 0.5040; 0.9933 0.6680 0.7485; 0.1610 0.9142 0.7548; 0.3328 0.9996 0.0013; 0.5015 0.2476 0.0046; 0.3306 0.1699 0.2470; 0.4977 0.4119 0.2541; 0.5037 0.2508 0.4982; 0.3303 0.1671 0.7564; 0.3318 0.5022 0.0041; 0.4974 0.7501 0.9936; 0.3279 0.6690 0.2515; 0.5005 0.9205 0.2457; 0.3284 0.5040 0.4951; 0.5035 0.7452 0.5076; 0.3291 0.6742 0.7480; 0.5036 0.9129 0.7534; 0.6685 0.9998 0.9992; 0.8351 0.2488 0.0001; 0.6689 0.1655 0.2505; 0.8382 0.4097 0.2515; 0.6726 0.9991 0.5015; 0.8349 0.2496 0.5023; 0.6706 0.1630 0.7505; 0.8375 0.4157 0.7499; 0.6711 0.4965 0.0014; 0.8359 0.7516 0.9926; 0.8380 0.9218 0.2510; 0.6729 0.5011 0.4997; 0.8328 0.7499 0.5079; 0.8341 0.9139 0.7487", "Hf": "0.3339 0.9967 0.4993; 0.5009 0.4212 0.7439; 0.6674 0.6677 0.2264", "N": "0.0022 0.0036 0.1902; 0.1659 0.2527 0.1913; 0.0022 0.1662 0.4425; 0.1643 0.4181 0.4397; 0.0022 0.0038 0.6927; 0.1685 0.2530 0.6930; 0.0020 0.1674 0.9416; 0.1678 0.4177 0.9422; 0.9989 0.5003 0.1903; 0.1657 0.7491 0.1891; 0.9982 0.6636 0.4402; 0.1548 0.9098 0.4370; 0.9999 0.4996 0.6911; 0.1616 0.7514 0.6929; 0.0004 0.6653 0.9403; 0.1661 0.9162 0.9452; 0.3304 0.0024 0.1967; 0.4999 0.2468 0.1944; 0.3323 0.1765 0.4383; 0.4986 0.4181 0.4465; 0.3295 0.0023 0.7030; 0.4991 0.2376 0.6886; 0.3333 0.1678 0.9462; 0.5000 0.4158 0.9507; 0.3343 0.5006 0.1946; 0.4818 0.7594 0.1876; 0.3313 0.6689 0.4394; 0.5133 0.9122 0.4349; 0.3188 0.5090 0.6842; 0.4781 0.7614 0.6861; 0.3315 0.6654 0.9401; 0.5003 0.9186 0.9439; 0.6685 0.0002 0.1898; 0.8360 0.2458 0.1910; 0.6681 0.1662 0.4414; 0.8366 0.4134 0.4396; 0.6671 0.9996 0.6913; 0.8363 0.2471 0.6926; 0.6671 0.1672 0.9419; 0.8357 0.4144 0.9414; 0.6680 0.4804 0.1937; 0.8516 0.7606 0.1885; 0.6681 0.6657 0.4396; 0.8341 0.9179 0.4398; 0.6790 0.4865 0.6819; 0.8480 0.7594 0.6879; 0.6669 0.6650 0.9938; 0.8341 0.9192 0.9404"}}, "run_times": ["one phase's search with PET-MAD, and its r²SCAN+rVV10 relaxations in our DFT code (95 atoms): 683 s on 4 vCPUs (AMD EPYC).", "one phase's search with PET-MAD, and its r²SCAN+rVV10 relaxations in our DFT code (95 atoms): 652 s on 8 vCPUs (AMD EPYC).", "one phase's r²SCAN+rVV10 relaxations in our DFT code as a clamped film, with starts and steps from PET-MAD (95 atoms): 279 s on 8 vCPUs (Intel Xeon).", "r²SCAN+rVV10 relaxations and responses to fields and strains, for 1 phase, in our DFT code (95 atoms): 988 s on 16 vCPUs (Intel Xeon).", "the phases relaxed again in r²SCAN, in our DFT code, with steps from PET-MAD (95 atoms): 69 s on 8 vCPUs (AMD EPYC).", "r²SCAN relaxations and responses to fields and strains, for 1 phase, in our DFT code (95 atoms): 1,200 s on 16 vCPUs (Intel Xeon).", "the phases relaxed again in PBEsol, in our DFT code, with steps from PET-MAD (95 atoms): 47 s on 8 vCPUs (AMD EPYC).", "PBEsol relaxations and responses to fields and strains, for 1 phase, in our DFT code (95 atoms): 364 s on 16 vCPUs (AMD EPYC).", "the phases relaxed again in LDA, in our DFT code, with steps from PET-MAD (95 atoms): 50 s on 8 vCPUs (AMD EPYC).", "LDA relaxations and responses to fields and strains, for 1 phase, in our DFT code (95 atoms): 240 s on 16 vCPUs (AMD EPYC 9R45).", "HSE06 single points in our DFT code, with a search for lower electronic states (95 atoms): 12 s on one H100."]}